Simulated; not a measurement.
{"formula": "MgCrV(PO4)2F2", "space_group": "P1", "property": "effective masses", "method": {"name": "r²SCAN+U without spin–orbit coupling or phonons, as the bare bands' conductivity masses, averaged over each edge's carriers at 300 K", "program": "The DFT code and BoltzTraP2 26.3.1"}, "notes": ["A carrier's mass is the harmonic mean over directions.", "The distance to the next band is the least at one k-point, among the states within 0.1 eV of the edge.", "A density-of-states mass is that of one band with both spins which would hold as many carriers.", "The moments are held in their order, which a real crystal may have lost at 300 K. Another order, even of nearly the same energy, can halve or double a heavy mass.", "Values are capped at 50 mₑ. A heavier mass is only rough, and the interpolation's noise can make it far too light.", "These masses can depend strongly on the U, and with the same U two codes differed by a quarter in one of our tests. Real carriers in such a crystal may hop as small polarons, which are left out.", "Coordinates of k are in the reciprocal axes of the conventional cell.", "The remaining notes are on the crystal's structure and ground state.", "In our tests on oxides, the gap in r²SCAN with a U missed measured ones by 0.5 eV on average, and was about as often too wide as too narrow.", "r²SCAN+U can choose the wrong magnetic order, or give one to a crystal that really has none."], "caution": "Some of these results are doubtful; see the notes after them.", "values": {"electron_mass_mₑ": 4.9, "electron_masses_by_direction_mₑ": {"at 3° from a": 1.8, "at 4° from the normal to the ac plane": 19, "at 18° from c": "over 50"}, "electron_density_of_states_mass_mₑ": 4.6, "effective_density_of_conduction_states_at_300_K_per_cm3": 2.5e+20, "conduction_bottom_at": "zone-boundary point k = (0, 0.5, 0)", "distance_to_the_next_conduction_band_of_its_spin_eV": 1.0, "distance_to_the_conduction_bottom_of_the_other_spin_eV": 1.29, "hole_mass_mₑ": 43, "hole_masses_by_direction_mₑ": {"at 5° from [111]": 31, "at 12° from [11−1]": 41, "at 12° from [1−10]": "over 50"}, "hole_density_of_states_mass_mₑ": 15, "effective_density_of_valence_states_at_300_K_per_cm3": 1.5e+21, "valence_top_at": "zone-boundary point k = (0, 0.5, 0)", "distance_to_the_next_valence_band_of_its_spin_eV": 0.27, "distance_to_the_valence_top_of_the_other_spin_eV": 1.39}, "structure": {"cell": {"a": 5.166, "b": 5.325, "c": 7.233, "alpha": 107.34, "beta": 108.83, "gamma": 97.82}, "sites": [["Mg", "1a", 0, 0, 0], ["Cr", "1a", 0.2669, 0.6081, 0.6738], ["V", "1a", 0.2713, 0.6195, 0.1935], ["P", "1a", 0.5801, 0.2586, 0.9411], ["P", "1a", 0.9351, 0.9739, 0.422], ["O", "1a", 0.0242, 0.8369, 0.5816], ["O", "1a", 0.1062, 0.9259, 0.2744], ["O", "1a", 0.3585, 0.2667, 0.0442], ["O", "1a", 0.5359, 0.4222, 0.8007], ["O", "1a", 0.5786, 0.9569, 0.8346], ["O", "1a", 0.6272, 0.8459, 0.2657], ["O", "1a", 0.8893, 0.3612, 0.1059], ["O", "1a", 0.9704, 0.2751, 0.5273], ["F", "1a", 0.141, 0.6836, 0.9134], ["F", "1a", 0.3952, 0.548, 0.4525]], "relaxed_in": "r²SCAN+U (U = 1 eV on Cr and 1 eV on V)", "starting_structure": "a calculated one from the Materials Project"}, "ground_state": {"method": "r²SCAN+U", "program": "dft", "energy_above_hull_meV_per_atom": 42, "magnetic_order": "ferromagnetic", "kind_of_order_is_decided_in_this_method": false}, "notes_on_the_results": {"notes": ["Electrons, whose edge lies at the zone-boundary point k = (0, 0.5, 0): 1.84 mₑ at 3° from a, 18.7 at 4° from the normal to the ac plane and 76 at 18° from c, with a harmonic mean of 4.91. Their density-of-states mass, that of one band with both spins which would hold as many carriers as all their valleys do, is 4.65 mₑ. At the edge's own wavevector, the next band of its spin lies 1.21 eV higher. Among the states within 0.1 eV of the edge, that vertical distance falls to about 1.00 eV. The other spin's edge lies about 1.29 eV higher.", "Holes, whose edge lies at the zone-boundary point k = (0, 0.5, 0): 31.1 mₑ at 5° from [111], 40.8 at 12° from [11−1] and 77 at 12° from [1−10], with a harmonic mean of 43.1. Their density-of-states mass, that of one band with both spins which would hold as many carriers as all their valleys do, is 15.2 mₑ. At the edge's own wavevector, the next band of its spin lies 0.36 eV lower. Among the states within 0.1 eV of the edge, that vertical distance falls to about 0.27 eV. The other spin's edge lies about 1.39 eV lower.", "The gap of these bands, 1.61 eV, is well under HSE06's, 3.28, but HSE06 can overstate the gaps of such compounds, so either may be the nearer.", "The remaining notes are on the crystal's structure and ground state.", "The magnetic order is undecided, since the lowest states are too close to rank with confidence.", "The gap depends on the order: in r²SCAN+U and on the same k-points, another state, with opposed spins and no net moment, has a gap that is 0.06 eV wider."], "on_the_method": {"known_error": "We have no test on magnets or on bands as narrow as its electrons' and holes', whose masses depend strongly on the functional and the U, and whose real carriers often hop as small polarons."}}, "run_times": {"this_property": ["r²SCAN+U single point with band energies, 5 runs (15 atoms, 270 k-points, spin-polarised): from 47 s (bands at 152 k-points) to 68 s (bands at 320 k-points) on 16 vCPUs (AMD EPYC), summing to 4.5 min.", "BoltzTraP2, band interpolation and Boltzmann transport (15 atoms, 3 bands, 587 irreducible k-points): 12 s on 4 vCPUs (AMD EPYC).", "Together these used 73 vCPU-minutes."]}}